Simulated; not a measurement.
{"formula": "FeRh6Zn5", "space_group": "Immm", "property": "plasma frequency and Fermi velocity", "method": {"name": "r²SCAN", "program": "The DFT code and BoltzTraP2 26.3.1", "known_error": "In our tests on 28 metals, its plasma frequencies missed the measured ones by 13% in the median and were mostly too high, most of all in the magnets Fe and FeSn, at 1.7 and 2.6 times the measured."}, "notes": ["BoltzTraP2 interpolated the bands from 10784 irreducible k-points. The sums over the Fermi surface are at 300 K, without spin–orbit coupling. The plasma frequency is Drude's, unscreened. All electrons are taken to have one mean free path λ, which isn't calculated. Correlations that make electrons heavier are left out.", "These are the figures of the magnetic order that is given, and can change much with that order.", "The remaining notes are on the crystal's structure and ground state.", "r²SCAN puts the magnetic metals Cr, Fe and Co too low in energy beside many of their compounds, so one that has been made can seem unstable, most of all where that element is among its competing phases.", "r²SCAN can give a metal moments that are too large, or that the real one lacks, and can choose the wrong order."], "structure": {"cell": {"a": 4.22, "b": 5.959, "c": 12.671}, "sites": [["Fe", "2a", 0, 0, 0], ["Rh", "4h", 0, 0.2512, 0.5], ["Rh", "8l", 0, 0.2493, 0.1653], ["Zn", "2d", 0.5, 0, 0.5], ["Zn", "4i", 0, 0, 0.3325], ["Zn", "4j", 0.5, 0, 0.1665]], "relaxed_in": "r²SCAN", "starting_structure": "a calculated one from the Alexandria database"}, "values": {"plasma_frequency_eV": 4.4, "rms_fermi_velocity_1e5_m_per_s": 4.79, "resistivity_times_mean_free_path_1e-16_ohm_m2": 13.2, "lowest_plasma_frequency_eV": 3.83, "highest_plasma_frequency_eV": 4.91, "resistivity_times_mean_free_path_along_best_axis_1e-16_ohm_m2": 10.9, "resistivity_times_mean_free_path_along_worst_axis_1e-16_ohm_m2": 16.7}, "ground_state": {"method": "r²SCAN", "program": "dft", "energy_above_hull_meV_per_atom": 4, "magnetic_order": "antiferromagnetic"}, "notes_on_the_results": {"notes": ["The plasma frequency is 4.91 eV along a, 4.40 along c and 3.83 along b, with a root mean square of 4.40. On their own k-mesh, these sums have 0.43 states per eV and atom at the Fermi level.", "The resistivity times λ is 10.9 × 10⁻¹⁶ Ω m² along a, 13.2 along c and 16.7 along b, with a harmonic mean of 13.2."]}, "run_times": {"this_property": ["r²SCAN single point with band energies, 67 runs (24 atoms, 288 k-points, spin-polarised): from 75 s (bands at 85 k-points) to 3.0 min (bands at 308 k-points) on 16 vCPUs (AMD EPYC), summing to 2.4 h.", "BoltzTraP2, band interpolation and Boltzmann transport, 4 runs (24 atoms, 26 bands): from 6 s (85 irreducible k-points) to 20 s (1,416 irreducible k-points) on 4 vCPUs (AMD EPYC), summing to 42 s.", "BoltzTraP2, band interpolation and Boltzmann transport, 2 runs (24 atoms, 26 bands): 42 s (3,818 irreducible k-points) and 6.2 min (10,784 irreducible k-points) on 32 vCPUs.", "Together these used 42 vCPU-hours."]}}